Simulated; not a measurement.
{"formula": "NiNb3Se6", "space_group": "P6_322", "property": "electric field gradients and quadrupole couplings", "method": {"name": "r²SCAN", "program": "our DFT code", "known_error": "In our tests on 74 crystals, none a known magnet or with a U, 83 quadrupole couplings lay typically 10% from the measured ones, but small ones can be far off, and in four salts with nearly degenerate d orbitals Fe's Mössbauer splittings were mostly 1.6 to 3 times too large."}, "notes": ["The gradients are for atoms at rest. Vzz is the tensor's principal value of largest size. A coupling is the size of eQVzz/h, for the isotope's tabulated quadrupole moment Q (Stone, IAEA, INDC(NDS)-0833, 2021). A site's number counts its element's sites in the structure's order.", "The gradient at Ni is less sure than the known error says. In our repeats of gradients over 0.3 × 10²¹ V/m² that passed our other checks, our DFT code's and VASP's sizes differed by over a quarter at 17 of 48 sites of Ni and 12 of 44 of Ir, against 4% of all others.", "The gradients are those of the magnetic state, whose order, uneven filling of the orbitals or slight distortion can give a site a gradient or an asymmetry that the structure's symmetry forbids. Where it makes a site's atoms differ, the largest is given. An NQR line leaves out the hyperfine field of that order, which would split it.", "The remaining notes are on the crystal's structure and ground state.", "Without a U, r²SCAN can turn an insulating sulfide or selenide with moments into a metal, as r²SCAN did GaV₄S₈ in our tests, though most such metals had no gap in HSE06 either.", "r²SCAN can give a metal moments that are too large, or that the real one lacks, and can choose the wrong order."], "caution": "Some of these results are doubtful; see the notes after them.", "structure": {"cell": {"a": 6.048, "c": 12.575}, "sites": [["Ni", "2c", "1/3", "2/3", 0.25], ["Nb", "2a", 0, 0, 0], ["Nb", "4f", "1/3", "2/3", 0.5007], ["Se", "12i", 0.0023, 0.3332, 0.8682]], "relaxed_in": "r²SCAN", "starting_structure": "a calculated one from the Materials Project"}, "values": {"sites": {"Ni": {"Vzz_1e21_V_per_m2": -0.61, "asymmetry": 0.0, "isotope": "61Ni", "quadrupole_coupling_size_MHz": 2.38, "highest_NQR_line_MHz": 1.19}, "Nb1": {"Vzz_1e21_V_per_m2": -2.75, "asymmetry": 0.0, "Vzz_axis": "along c", "isotope": "93Nb", "quadrupole_coupling_size_MHz": 21.3, "highest_NQR_line_MHz": 3.55}, "Nb2": {"Vzz_1e21_V_per_m2": -3.08, "asymmetry": 0.0, "Vzz_axis": "along c", "isotope": "93Nb", "quadrupole_coupling_size_MHz": 23.8, "highest_NQR_line_MHz": 3.97}, "Se": {"Vzz_1e21_V_per_m2": 8.69, "asymmetry": 0.42}}}, "ground_state": {"method": "r²SCAN", "program": "our DFT code", "energy_above_hull_meV_per_atom": 6, "magnetic_order": "antiferromagnetic"}, "notes_on_the_results": {"notes": ["By Löwdin's projections, Nb1's d orbitals hold 4.22 electrons, and dxy + dx²−y² − (dxz + dyz)/2 − dz² is +0.09, with z along the axis of Vzz; Nb2's d orbitals hold 4.21 electrons, and dxy + dx²−y² − (dxz + dyz)/2 − dz² is +0.04, with z along the axis of Vzz. These counts move charge from anions to cations, so they compare only between sites with like neighbours, and to about 0.03 electron. A positive imbalance makes Vzz more positive, but uneven p orbitals, which aren't counted, often outweigh it.", "At Ni and Se, a coarser mesh of k-points may change the gradient by up to a quarter, or by 0.04 × 10²¹ V/m² where it is small."]}, "run_times": {"this_property": ["Our DFT code, r²SCAN single point with electric field gradients, 2 runs (20 atoms, spin-polarised): 86 s (256 k-points) and 2.5 min (605 k-points) on 16 vCPUs (AMD EPYC).", "Our DFT code, r²SCAN single point (20 atoms, 256 k-points, spin-polarised): 73 s on 16 vCPUs (AMD EPYC).", "Together these used 83 vCPU-minutes."]}}